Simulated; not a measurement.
{"formula": "Ti3Ga2", "space_group": "P4/mbm", "property": "magnetic ground state among collinear orders", "method": {"name": "r²SCAN", "program": "dft", "known_error": "On metals with no moment on V to Ni or in an f shell in our tests, it told rightly whether a magnet has a net moment or is an antiferromagnet in 4 of 7, gave moments to 7 of 18 that have no magnetic order, and made weak magnets' moments several times too large. Its competing phases and elements may have used any of our builds. Put on one zero, their energies agreed within 0.13 meV per atom in nine of ten, but about one magnetic run in fifty ended in another state."}, "notes": ["The moments are spins alone, and a site's is that within a sphere whose radius is about 0.4 of its atom's shortest bond.", "A label such as Ti1 counts that element's sites, in the structure's order.", "r²SCAN can give a metal moments that are too large, or that the real one lacks, and can choose the wrong order."], "caution": "Some of these results are doubtful; see the notes after them.", "structure": {"cell": {"a": 6.935, "c": 3.421}, "sites": [["Ti", "2a", 0, 0, 0], ["Ti", "4h", 0.1751, 0.6751, 0.5], ["Ga", "4g", 0.3739, 0.8739, 0]], "relaxed_in": "r²SCAN", "starting_structure": "a calculated one from the Alexandria database"}, "values": {"magnetic_order": "antiferromagnetic", "kind_of_order_is_decided_in_this_method": true, "net_moment_μB_per_formula_unit": 0.0, "site_moments_μB": {"Ti1": [1.08, -1.08]}, "list_of_orders": [{"order": "the ground state's order (spins opposed in all of the Ti1–Ti1 pairs at 3.49 Å and none at 4.86 Å)", "energy_meV_per_magnetic_atom": -53}, {"order": "parallel spins (0.4 to 0.9 μB on Ti)", "energy_meV_per_magnetic_atom": 0}, {"order": "spins opposed in all of the Ti1–Ti1 pairs at 3.49 Å and half at 4.86 Å", "energy_meV_per_magnetic_atom": 7.7}]}, "ground_state": {"method": "r²SCAN", "program": "dft", "energy_above_hull_meV_per_atom": 40}, "notes_on_the_results": {"notes": ["By their coarse meshes of k-points, the list's energies can be several meV off.", "Spins are opposed in all of the Ti1–Ti1 pairs at 3.42 Å and in none at 4.90 Å. The spins form alternating (001) layers, 3.4 Å apart.", "This is the lowest state found from 19 collinear starts. The list's distances and energies, per magnetic atom, are from rougher runs with fewer k-points, on the structure relaxed from parallel spins. With the two compared states relaxed and with the full k-points, this state lies 63 meV per magnetic atom below parallel spins. The list leaves out further states, from +48 up. The atoms that count as magnetic here are 1/3 of the Ti."]}}